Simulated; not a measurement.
{"formula": "IrSe2", "space_group": "Pnma", "property": "spin–orbit splittings at the band edges", "method": {"name": "r²SCAN with spin–orbit coupling", "program": "our DFT code", "known_error": "In our tests on 11 semiconductors with no atom heavier than tellurium, r²SCAN's split-off energies were typically 5% under the measured ones (in Carrier and Wei, arXiv:cond-mat/0403409), while its gaps are usually too narrow, and its spin splittings have had only one test against measurement (Sakano et al., arXiv:1205.3005)."}, "notes": ["The bands, and so the gap, were made self-consistent with spin–orbit coupling, with no atom moved.", "The crystal has an inversion, which with time reversal keeps every level twofold, so no band's spins are split.", "Coordinates of k are in the reciprocal axes of the conventional cell."], "caution": "The crystal's structure or ground state is in some doubt; see the notes after the results.", "values": {"r²SCAN_gap_without_the_coupling_eV": 0.24, "r²SCAN_gap_with_the_coupling_eV": 0.23, "valence_top_at": "near k = (0, 0.15, 0.08)", "conduction_bottom_at": "near k = (0, 0.48, 0.5)", "valence_spin_splitting_meV": 0, "valence_spin_splitting_coefficient_α_eV_Å": 0, "conduction_spin_splitting_meV": 0, "conduction_spin_splitting_coefficient_α_eV_Å": 0}, "measured": ["Measured: optical gap 1.0 eV (orthorhombic, polycrystal, p-type, approximate value).", "Measured: optical gap 1.0 eV (298 K, approximate)."], "structure": {"cell": {"a": 21.147, "b": 3.762, "c": 5.98}, "sites": [["Ir", "4c", 0.0764, 0.25, 0.0692], ["Ir", "4c", 0.3048, 0.25, 0.057], ["Se", "4c", 0.1223, 0.25, 0.4501], ["Se", "4c", 0.2617, 0.25, 0.6814], ["Se", "4c", 0.3614, 0.25, 0.4264], ["Se", "4c", 0.491, 0.25, 0.7236]], "relaxed_in": "r²SCAN", "starting_structure": "a measured one from the Crystallography Open Database"}, "ground_state": {"method": "r²SCAN", "program": "our DFT code", "energy_above_hull_meV_per_atom": 0, "magnetic_order": "none"}, "notes_on_the_results": {"notes": ["Without the coupling, neither edge is a threefold level that lies clear of the other bands, so no split-off energy is given.", "The remaining notes are on the crystal's structure and ground state.", "Only estimates put some other structures of this formula higher, so one may still be lower. They rest partly on a stored DFT result in VASP's r²SCAN, shifted by a fit to the scale of our DFT code's r²SCAN, and partly on a structure that a learned potential relaxed, and DFT didn't.", "In r²SCAN, a gap as narrow as this crystal's is often half the real one, or less."]}, "run_times": {"this_property": ["Our DFT code, r²SCAN+SOC single point with band energies (24 atoms, 36 k-points, with a search for the band edges over many further k-points): 41 s on 16 vCPUs (AMD EPYC)."]}}